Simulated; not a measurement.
{"formula": "CsNpTaO6", "space_group": "Imma", "property": "Mössbauer parameters", "of": {"nucleus": "237Np"}, "method": {"name": "r²SCAN", "program": "dft", "known_error": "In our tests its isomer shifts missed 6 measured ones by 6 mm/s on average, of a range of 92."}, "notes": ["The parameters are for atoms at rest. They are calculated with harder PAW data than usual. Velocities are for the γ ray of 59.54 keV. They are calculated without the U, on the structure and in the magnetic order that r²SCAN+U gave. The coupling is eQVzz, for the ground level's tabulated quadrupole moment Q of +3886 mb (Stone, IAEA, INDC(NDS)-0833, 2021).", "The isomer shift is against NpAl₂, from the density at the nucleus by a straight line that is fitted to the measured shifts of 6 sites. So few sites, of which only one is in a metal, make the known error itself unsure. The one of Np(VI) was missed by 16 mm/s when it was left out of the fit. We haven't compared this nucleus's calculated couplings with measured ones.", "Spin–orbit coupling is left out, which can move the gradients at and beside Np and Ta. In our tests it moved some heavy elements' by next to nothing, and Bi's in Bi₂Se₃ by over half.", "The gradients are those of the magnetic state, whose order, uneven filling of the orbitals or slight distortion can give a site a gradient or an asymmetry that the structure's symmetry forbids.", "The line was fitted to shifts from −57 to +35 mm/s, so one outside that range may be further off.", "The remaining notes are on the crystal's structure and ground state.", "The ground state's moments on neptunium are the spins alone, without the orbital moments that spin–orbit coupling brings. The real moments on neptunium, and their order, may be quite different, or they may vanish.", "With spin–orbit coupling a gap in r²SCAN+U is usually too narrow, so it needn't be nearer the real one than the gap without.", "r²SCAN+U can choose the wrong magnetic order, or give one to a crystal that really has none."], "caution": "The crystal's structure or ground state is in some doubt; see the notes after the results.", "values": {"sites": {"Np": {"isomer_shift_mm_per_s": -63, "quadrupole_coupling_mm_per_s": null}}}, "structure": {"cell": {"a": 7.435, "b": 7.787, "c": 10.706}, "sites": [["Cs", "4e", 0, 0.25, 0.6157], ["Np", "4a", 0, 0, 0], ["Ta", "4c", 0.25, 0.25, 0.25], ["O", "4e", 0, 0.25, 0.3059], ["O", "4e", 0, 0.25, 0.9265], ["O", "16j", 0.1942, 0.0674, 0.1253]], "relaxed_in": "r²SCAN+U (U = 1 eV on Np)", "starting_structure": "a calculated one from the Alexandria database"}, "ground_state": {"method": "r²SCAN+U", "program": "dft", "energy_above_hull_meV_per_atom": 0, "magnetic_order": "antiferromagnetic"}, "notes_on_the_results": {"notes": ["At Np the calculation gives a quadrupole coupling eQVzz of +14.29 mm/s, from Vzz = +7.30 at 55° to its shortest bond (to O) and η = 0.01, with Vzz in 10²¹ V/m².", "No quadrupole coupling is given as a value, since the f shell may be partly filled, and this calculation can't be relied on for which of its orbitals are filled.", "No hyperfine field is given, since at Np it usually comes mostly from the 5f electrons' orbital moment, which needs spin–orbit coupling.", "The remaining notes are on the crystal's structure and ground state.", "The electrons with a U may settle in several states, and this is the lowest that a search found in this cell.", "The ground state's band edges weren't searched for again with spin–orbit coupling, so its gap with that may be too wide."]}, "run_times": {"this_property": ["r²SCAN single point, 2 runs (36 atoms, spin-polarised): 33 s (3×3×3 k-mesh) and 81 s (72 k-points) on 16 vCPUs (Intel Xeon).", "r²SCAN single point with electric field gradients (36 atoms, 72 k-points, spin-polarised, 800 eV cutoff): 5.0 min on 16 vCPUs (Intel Xeon).", "Together these used 1.8 vCPU-hours."]}}